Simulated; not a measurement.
{"formula": "Ba2NiTeO6", "space_group": "R-3m", "property": "magnetic ordering temperature, exchange couplings and magnons", "method": {"name": "r²SCAN+U (U = 2.4 eV on Ni) fit to collinear orders' energies, with a classical Monte Carlo", "program": "The DFT code and UppASD 6.0.2", "known_error": "On oxides and fluorides with a U it was mostly too low, and came within a quarter of the measured ordering temperature for 7 of 9 in our first test but only 1 of 11 in a second, where it gave 0.1 to 2 times the measured one, and it was far too high for a ferromagnetic iodide."}, "notes": ["The couplings are from the energies of collinear orders, with the relaxed crystal held. 12 runs were made, in cells of up to 40 atoms. The k-meshes have 16 to 32 points.", "The Curie–Weiss temperature is much rougher than an ordering temperature, and can have the wrong sign where couplings compete.", "A coupling's neighbours are the number of such pairs that an atom of its first site has, on average.", "With the same couplings, quantum spins S would have mean-field and Curie–Weiss temperatures (S + 1)/S times as large as these classical ones.", "With a U the couplings and magnons may still be too strong. Classical spins order too low, which can hide that in the temperature.", "The values leave out spin–orbit coupling.", "The remaining notes are on the crystal's structure and ground state.", "In our tests on oxides of divalent Mn or Ni, the gap in r²SCAN with a U was mostly too narrow, by up to 1.8 eV.", "r²SCAN+U can choose the wrong magnetic order, or give one to a crystal that really has none."], "structure": {"cell": {"a": 5.815, "c": 28.67}, "sites": [["Ba", "6c", 0, 0, 0.1261], ["Ba", "6c", 0, 0, 0.2841], ["Ni", "6c", 0, 0, 0.4062], ["Te", "3a", 0, 0, 0], ["Te", "3b", 0, 0, 0.5], ["O", "18h", 0.1523, 0.8477, 0.4591], ["O", "18h", 0.1557, 0.8443, 0.0391]], "relaxed_in": "r²SCAN+U (U = 2.4 eV on Ni)", "starting_structure": "a measured one from the Crystallography Open Database"}, "values": {"neel_temperature_K": 5.4, "mean_field_temperature_K": 29, "curie_weiss_temperature_K": -75, "model_keeps_the_order": true, "magnon_bandwidth_meV": null, "mean_spins_with_what_they_induce_μB": {"Ni": 2.0}, "chief_couplings": [{"pair": "Ni–Ni", "distance_Å": 5.36, "neighbours": 3, "spins": "67% opposed", "J_meV": -2.47}, {"pair": "Ni–Ni", "distance_Å": 5.81, "neighbours": 6, "spins": "67% opposed", "J_meV": -2.13}, {"pair": "Ni–Ni", "distance_Å": 7.92, "neighbours": 3, "spins": "parallel", "J_meV": 0.24}, {"pair": "Ni–Ni", "distance_Å": 7.92, "neighbours": 6, "spins": "33% opposed", "J_meV": 0.0}]}, "measured": ["The measured magnetic order is antiferromagnetic, in collinear stripes, k = (0, 1/2, 1), at low temperature (quoted by Asai et al., arXiv:1708.08717, 2017).", "The measured Néel temperature is about 8.6 K, by magnetometry, on a polycrystal (Badola et al., arXiv:2311.08028, 2023).", "The measured Weiss temperature is −128 K, along c, from the magnetic susceptibility, on a single crystal (quoted by Asai et al., arXiv:1708.08717, 2017).", "The measured top of the magnon band is about 10 meV, at 2 K, by inelastic neutron scattering, on a polycrystal (Asai et al., arXiv:1708.08717, 2017).", "A real order can be non-collinear, or repeat over a longer distance than any of the few arrangements that are calculated.", "A measured Weiss temperature is the intercept of a fit, and depends on the range that is fitted and on the crystal field as well as on the exchange.", "A measured magnon band includes the anisotropy, and may be that of a non-collinear order.", "Measured: Curie-Weiss temperature -128 K (along c, from the magnetic susceptibility, on a single crystal)."], "ground_state": {"method": "r²SCAN+U", "program": "dft", "energy_above_hull_meV_per_atom": 0, "magnetic_order": "antiferromagnetic"}, "notes_on_the_results": {"notes": ["They are fitted to E = −Σ J e·e over pairs of unit vectors, so a positive J favours parallel spins. There are 5 couplings, out to 7.9 Å, which take in those of longer bonds. Of the couplings, 1 is too small to tell from none, and taken as none. The fit misses the energies by 0.00 meV per spin, where those energies span 13 meV per spin.", "All of one atom's couplings add up to: Ni +7.46 meV. In such a sum each counts as positive where it favours this order. In the model, parallel spins lie 13 meV per spin above this order, with the structure held.", "Cooled in UppASD, the model ends in a spiral or canted state, 0.05 meV per spin below this order. That gain is only 1.2% of the cooled state's energy. In that state the Ni–Ni pairs at 5.81 Å that are parallel in this order have a mean cosine of +0.62, and the Ni–Ni pairs at 5.81 Å that are opposed in this order have a mean cosine of −0.90. That is so near to this order that it counts as the same.", "Its layers or chains are hardly coupled, or their couplings cancel, and a lone layer or chain of such spins never quite orders. So the Monte Carlo's figure is only an estimate: the temperature at which the order spreads across the finite sample that was simulated, or across one of its layers. Whether and where the real crystal orders would depend on its anisotropy and on quantum fluctuations, which are left out. Couplings that oppose this order cancel 47% of those that favour it. The Monte Carlo's figure is sensitive to errors in that share.", "Since this order isn't stable in the model, it has no magnons."]}, "run_times": {"this_property": ["r²SCAN+U single point, 6 runs (40 atoms, 16 k-points, spin-polarised): 20 to 50 s each on 16 vCPUs, summing to 3.5 min.", "r²SCAN+U single point, 6 runs (spin-polarised): from 20 s (20 atoms, 32 k-points) to 61 s (40 atoms, 16 k-points) on 4 vCPUs (AMD EPYC), summing to 4.2 min.", "UppASD, classical Heisenberg Monte Carlo temperature scan with the model's ground state (4 spins and 36 couplings per cell, supercells of some thousands of spins): 2.0 min on 16 vCPUs (Intel Xeon).", "Together these used 1.8 vCPU-hours."]}}